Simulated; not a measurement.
{"formula": "Ba4In3", "space_group": "R-3", "property": "relaxed structure and formation energy", "method": {"name": "r²SCAN", "program": "dft", "known_error": "On alloys and other crystals with few anions or none in our tests, it missed measured formation enthalpies by 0.05 eV per atom and volumes by 1.5% on average. Its competing phases and elements may have used any of our builds. Put on one zero, their energies agreed within 0.13 meV per atom in nine of ten, but about one magnetic run in fifty ended in another state."}, "notes": ["A learned potential took the relaxation's first steps, and DFT finished it. No distortion of lower symmetry was looked for, except any that an order of spins or orbitals brings, so the crystal may be unstable against one.", "The hull is built from a list of measured and predicted phases of these elements, in the same method. Most of those were relaxed by a learned potential and then loosely by DFT, which in a few left the potential's cell as it was.", "The states at the Fermi level are averaged over about 0.1 eV.", "A label such as Ba1 counts that element's sites, in the structure's order.", "The formation energy is relative to bcc Ba and tetragonal In.", "Our list of phases has no other structure of this formula, so none was compared."], "values": {"formation_energy_eV_per_atom": -0.453, "energy_above_hull_meV_per_atom": 66, "cohesive_energy_eV_per_atom": 2.65, "band_gap_eV": 0.0, "states_at_fermi_level_per_eV_per_atom": 0.9, "unenhanced_sommerfeld_coefficient_mJ_per_K2_per_mol_of_atoms": 2.11, "density_g_per_cm3": 5.24, "volume_Å3_per_atom": 40.48, "magnetic_order": "none", "dimensions_of_bonding": 3, "is_polar": false, "nearest_neighbours_Å": {"Ba–In": 3.46, "Ba–Ba": 3.68}, "neighbours": {"Ba1": "8 Ba (2 at 3.68 and 6 at 4.06 Å) and 6 In at 4.06 Å", "Ba2": "6 In at 3.46 Å and 2 Ba at 3.68 Å", "Ba3": "7 In at 3.68 to 3.97 Å and 4 Ba (2 at 3.99, 1 at 4.06 and 1 at 4.09 Å)", "In": "9 Ba at 3.46 to 4.06 Å and 2 In at 4.06 Å"}, "lowest_mixture_of_other_formulas": [{"formula": "BaIn", "space_group": "Cmcm", "share_of_atoms": 0.672, "formation_energy_eV_per_atom": -0.579, "structure_is_from": "the Materials Project"}, {"formula": "Ba28In11", "space_group": "Imm2", "share_of_atoms": 0.328, "formation_energy_eV_per_atom": -0.395, "structure_is_by_analogy": true}], "energy_above_that_mixture_meV_per_atom": 66}, "structure": {"cell": {"a": 16.337, "c": 7.355}, "sites": [["Ba", "3a", 0, 0, 0], ["Ba", "3b", 0, 0, 0.5], ["Ba", "18f", 0.0547, 0.2602, 0.1615], ["In", "18f", 0.0462, 0.2169, 0.6664]], "relaxed_in": "r²SCAN", "before_relaxation": {"source": "a calculated one from the Alexandria database", "space_group": "R-3", "cell": {"a": 16.356, "c": 7.434}, "sites": [["Ba", "3a", 0, 0, 0], ["Ba", "3b", 0, 0, 0.5], ["Ba", "18f", 0.0535, 0.2585, 0.1656], ["In", "18f", 0.0473, 0.2201, 0.6712]]}}, "notes_on_the_results": {"notes": ["The relaxed crystal is itself among the listed phases, one from Alexandria.", "No lower state came from starting with parallel or opposed spins."]}, "run_times": {"relaxation_and_ground_state": ["The learned potential PET-MAD, first guess at the structure, which DFT may not use (14 atoms): 12 s on 4 vCPUs (Intel Xeon).", "r²SCAN single point, 2 runs (14 atoms): 21 s (80 k-points, light settings) and 27 s (20 k-points, spin-polarised) on 4 vCPUs (Intel Xeon).", "r²SCAN single point, 8 runs (light settings): from 9 s to 37 s (both of those: 14 atoms, 80 k-points, spin-polarised) on 16 vCPUs, summing to 3.1 min.", "r²SCAN relaxation, 2 runs (14 atoms): 16 s (80 k-points, 6 steps) and 59 s (175 k-points, 3 steps) on 16 vCPUs (Intel Xeon).", "r²SCAN single point with band energies (14 atoms, 112 k-points, bands at 106 k-points): 39 s on 16 vCPUs (Intel Xeon).", "Together these used 84 vCPU-minutes."]}}